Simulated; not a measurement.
{"film": "amorphous In–Ga–Zn oxide (In:Ga:Zn = 1:2:1)", "defect": "one added F", "series": "Added F atoms in amorphous In–Ga–Zn oxide (In:Ga:Zn = 1:2:1), from site to site", "method": "Plane-wave PAW DFT in our DFT code, at the one k-point (¼, ¼, ¼) and at the film's own fixed lattice. r²SCAN found the structures, with the middle of a smooth cutoff at 330 eV in the searches and then at 540 eV. HSE06, DD-PBE0 and HISS are single points at those structures, at 510 eV. DD-PBE0 has 1/ε∞ = 0.287 of exact exchange, by the film's calculated ε∞, and HISS is a double range-separated hybrid. An even number of electrons was relaxed without spin, and then tested for a lower magnetic state in r²SCAN, but not in the hybrids. \"HSE06, relaxed\" is no single point, but has each structure converged again in HSE06. At each charge DFT relaxed starting structures about the site. Where a first round of those gave a form of the wanted sort, with an even number of electrons, a learned potential proposed more. The lowest form of that sort was taken, which needn't be the lowest in the cell. Where hops were searched, it then settled, step by step, into any lower minimum that it reaches with its charge kept, either over less than 0.2 eV or, if that minimum is no hop away, by a way no higher than its lowest hop. The film wasn't annealed about it. Only the ion F⁻ was searched, between the film's atoms or in the place of an O that it pushes out. The first starts lay within about 3.5 Å of the chosen O, and were followed wherever they relaxed to. A formation energy has the Fermi level at the same method's conduction edge, counts F from ½F₂ at rest, and has Kumagai and Oba's correction for a charge's images. The edges are from a 2×2×2 mesh through Γ. Electrons that spread over more than a quarter of the atoms are the band's, and give no value. Atoms' charges and spins, lengths and harmonic wavenumbers are r²SCAN's, the last with all but the defect's own atoms held. A free energy adds the ideal gases, those atoms' modes and an O₂'s spin states, less the chosen O's three modes for each O of the film that those atoms include or replace, and no other change in the film's vibrations or edges. To see whether the glass itself had relaxed, each of r²SCAN's forms was undone and relaxed, which can miss a gain. A form one hop away wasn't, and may include one. It's the end of a hop that was recorded, and others may end lower. In, Ga and Zn count as bonded to O, F or N within 2.65, 2.35 and 2.5 Å, and to Cl within 0.35 more. Two anions are bonded within 2.1 Å, or 2.3 with Cl. A metal's count of O leaves out an added O₂. Its bond to O is broken or made if it passes that length by 0.15 Å on both sides. Coordinates are in Å from the middle of the defect's anions, or from the O that has most of a lone hole, as are a form's distances to the chosen site and to other forms. The film's change leaves out any atom that is added or taken out, with its bonds.", "film's_making": "The film is modelled by 8 cubic, periodic and stoichiometric cells of 171 atoms, with no surface and no hydrogen of their own. A learned potential cooled each from a melt, at 10 K/ps from 1,900 to 700 K, at no pressure. r²SCAN relaxed the cells to zero pressure, though a cube keeps a shear stress of about 1 GPa, and aged them: it put a vacancy (neutral, and +2) or a proton at each O, or a hydride beside each metal atom, relaxed, undid that and relaxed again, and kept any form that was over 0.04 eV lower with no O–O or metal–metal bond. A wider search can still find lower ones. A sputtered or ALD film isn't made so, and its structure may differ.", "known_errors": "At 30 sites of ten such defects in three compositions, r²SCAN's search was repeated with up to twice the starts and other random shakes. Of their 55 forms, 51 kept their energy within 0.05 eV. The other four differed by 0.3 to 0.5 eV (20 to 35% of r²SCAN's mean gap), two each way, so a search can miss a lower form. In cells four times as large, relaxed again in r²SCAN at the lower cutoff and with no new search, 55 formation energies moved by 0.13 eV, and 39 levels by 0.12 (root mean squares; both about 9% of that gap). Those of charged added O, of two holes and of two trapped electrons moved by up to 0.5. At the same structures, 16 r²SCAN levels differed in VASP by 0.04 eV, and 47 formation energies by 0.08 (root mean squares; 3 and 6% of that gap).", "lab_check": "No energy or level of this defect in an amorphous film was compared with a measurement, so those and their trends with composition are unchecked. In crystals, the enthalpies of making ZnF₂ and GaF₃ from their metals' oxides and F₂, with O₂ given off, were compared with measured ones, at 298 K and with r²SCAN's harmonic modes. HSE06's were 2.5% off (0.05 eV for each F; a root mean square), within our bar of 0.2 eV, r²SCAN's and DD-PBE0's 3%, and HISS's 6%. HSE06's gap of amorphous InGaZnO₄ is 21% under measured ones, and DD-PBE0's and HISS's are 8 to 9% over.", "cell": {"atoms": "In18 Ga36 Zn18 O99", "side_Å": 12.86, "film's_density_g/cm³": 5.66}, "site": "cell 1, site 132, an O that was chosen at random, apart from its cell's others", "cell's_gap_eV": {"r²SCAN": 1.49, "HSE06": 2.67, "DD-PBE0": 3.74, "HISS": 3.58, "HSE06, relaxed": 2.74}, "calculated_static_permittivity_in_the_correction": 12.2, "charges": [{"charge": "−1", "starting_structures": "45", "it_is": "a fluoride ion", "its_anions": [{"atom": "F", "its_metals_(and_how_many_O_each_has)": "Ga at 2.10 Å (4 O), In at 2.23 Å (5 O), In at 2.26 Å (5 O)", "Bader_charge_e": -0.81}], "from_the_chosen_site_Å": 2.45, "film's_change": {"furthest_move": "O by 0.87 Å", "move_over_0.5_Å": "2 O", "bonds_broken": "1 Ga–O and 2 Zn–O"}, "atoms_within_3.5_Å_xyz": "F 0.00 0.00 0.00; Ga -0.52 -0.22 2.02; In 1.58 1.58 0.06; In -2.06 -0.71 -0.61; O 1.32 0.41 2.06; O -0.65 -2.10 -1.27; O -2.23 0.13 1.32; O -0.33 -2.04 1.86; In 0.74 -2.69 0.18; O -2.01 1.40 -1.36; O -0.18 2.71 0.74; O 2.91 -0.04 -0.01; O 1.46 1.83 -2.03; Zn -0.57 1.85 -2.51; Zn -2.13 2.33 0.43; Ga 2.73 -0.80 1.65; O 0.00 -0.02 -3.48", "its_own_atoms'_wavenumbers_cm⁻¹": [406, 283, 231], "formation_energy_eV": {"r²SCAN": -3.1, "HSE06": -3.07, "DD-PBE0": -3.59, "HISS": -3.8, "HSE06, relaxed": -3.09}, "of_which_the_images'_correction_in_r²SCAN_eV": 0.11, "to_add_for_a_free_energy_eV": {"against": "1 bar of F₂", "100 °C": 0.33}}], "repeats": [{"method": "r²SCAN in VASP 6.6.1, with its usual PAW potentials (In_d, Ga_d, Zn, O and F), at 600 eV and at the same k-point and structures. Where a filled level lies within 0.5 eV of the conduction edge, the lower of a singlet and a triplet is taken. A charged cell's PBEsol start warns of BRMIX, as it begins from neutral atoms. The gases, the alignment, the gap and the edge are VASP's own, the last two from a run at Γ alone.", "cell's_gap_eV": 1.46, "formation_energy_by_charge_eV": {"−1": -3.08}}], "note_on_the_runs": "A run of rough relaxations has up to four, with the time of all and the steps of the longest.", "run_times": ["rough r²SCAN relaxations of a search, in our DFT code, 13 runs (171 to 172 atoms): 153 to 1,268 s each on 4 vCPUs (AMD EPYC, Intel Xeon).", "relaxations with a learned potential, and not DFT (172 atoms): 7 s on one shared H100.", "r²SCAN relaxation and single point, in our DFT code, 2 runs (171 to 172 atoms): 170 to 344 s each on 8 vCPUs (AMD EPYC).", "single points in HSE06, DD-PBE0, HISS, with the search for lower states, in our DFT code (172 atoms): 43 s on one H100.", "HSE06 relaxation and single point, in our DFT code (172 atoms): 24 s on one H100.", "r²SCAN force constants by finite differences, in our DFT code, 2 runs (171 to 172 atoms): 257 to 997 s each on 8 vCPUs (AMD EPYC, Intel Xeon).", "the molecule F₂ in each method, with its modes, in our DFT code (2 atoms): 127 s on 8 vCPUs (AMD EPYC).", "rough r²SCAN relaxations of a search, in our DFT code (171 atoms): 63 s on 8 vCPUs (AMD EPYC).", "r²SCAN relaxation and single point, in our DFT code (171 atoms): 17 s on one H200.", "single points in HSE06, DD-PBE0, HISS, with the search for lower states, in our DFT code (171 atoms): 40 s on one H200.", "HSE06 relaxation and single point, in our DFT code (171 atoms): 20 s on one H200.", "single points in r²SCAN, HSE06, DD-PBE0, HISS, with the search for lower states, in our DFT code (171 atoms): 133 s on one H200.", "single points in HSE06, with the search for lower states, in our DFT code (171 atoms): 36 s on one H200."]}